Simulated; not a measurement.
{"formula": "HfPd5Si", "space_group": "P4/mmm", "property": "orbital make-up of the electronic states", "method": {"name": "r²SCAN, with Löwdin's projections of the states", "program": "our DFT code", "known_error": "In our tests on 61 crystals, our DFT code and VASP agreed within 0.05 eV on a centre and 1 point on a share nine times in ten, but another choice of orbitals often changes a share by 10 to 60% of itself, and typically moves a centre by 0.1 eV, or by 0.3 for an early metal's d and 0.7 for a metal's p."}, "notes": ["Our DFT code projects the states on free atoms' orbitals, made orthogonal by Löwdin's method, and our own script averages over energy, so counts and shares are approximate.", "A shell's centre is the mean energy of the middle 80% of its filled states, over all its element's atoms, and its marks are the means around their 10% and 90% points. Its count includes its share of the bonds, so a formally empty shell has one too.", "Energies are from the Fermi level, and states are counted down to −12 eV, or −17 for Hf 5d and Si 3p. A shell may have gaps between its marks, so its centre is a mean and needn't be a level. Weight in a distant band can pull a mark far out, and the centre too.", "Densities of states are of both spins, and are converged to about 5%, except beside narrow peaks and in dips. Those at the Fermi level are averaged over about 0.1 eV, so beside a steep edge they take in its tail.", "The rest of the states lies in shells that aren't named, such as most elements' outer s, or in no orbital, as between the atoms. Most metals' empty p shells aren't projected on, so their neighbours' counts and shares take in part of that weight.", "These states are calculated without spin–orbit coupling, which would split Hf 5d."], "structure": {"cell": {"a": 3.98, "c": 6.868}, "sites": [["Hf", "1a", 0, 0, 0], ["Pd", "1c", 0.5, 0.5, 0], ["Pd", "4i", 0, 0.5, 0.2904], ["Si", "1d", 0.5, 0.5, 0.5]], "relaxed_in": "r²SCAN", "starting_structure": "a calculated one from the Alexandria database"}, "values": {"filled_shells": {"Hf 5d": {"electrons_per_atom": 2.7, "centre_eV": -3.88, "lower_mark_eV": -6.0, "upper_mark_eV": -1.5}, "Pd 4d": {"electrons_per_atom": 9.3, "centre_eV": -4.06, "lower_mark_eV": -5.9, "upper_mark_eV": -2.3}, "Si 3p": {"electrons_per_atom": 2.8, "centre_eV": -4.67, "lower_mark_eV": -6.8, "upper_mark_eV": -1.4}}, "states_at_the_fermi_level_per_eV_per_atom": 0.2, "mean_states_per_eV_per_atom_in_ranges_from_the_fermi_level": {"−1.5 to 0 eV": 0.16, "−0.3 to 0 eV": 0.13, "0 to 0.3 eV": 0.32, "0 to 1.5 eV": 0.6}, "shares_at_the_fermi_level_percent": {"Pd 4d": 37, "Si 3p": 25, "Hf 5d": 9, "the rest": 28}, "states_at_the_fermi_level_per_eV_per_atom_of_its_element": {"Hf 5d": 0.13, "Pd 4d": 0.1, "Si 3p": 0.36}}, "ground_state": {"method": "r²SCAN", "program": "our DFT code", "energy_above_hull_meV_per_atom": 0, "magnetic_order": "none"}, "notes_on_the_results": {"notes": ["Within 1.5 eV of the Fermi level the density of states, per eV and atom and averaged over about 0.1 eV, is highest (0.92) at +1.30 eV. Within 1.5 eV of the Fermi level it is lowest (0.095) at −0.40 eV."]}, "run_times": {"this_property": ["Our DFT code, r²SCAN single point with density of states (7 atoms, 405 k-points, 2,890-point k-mesh for the density of states): 45 s on 4 vCPUs (AMD EPYC)."]}}